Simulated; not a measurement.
{"formula": "AuTeSe", "space_group": "P3m1", "property": "Bader charges", "method": {"name": "r²SCAN+rVV10, with Bader's analysis of the density", "program": "our DFT code", "known_error": "In our tests on over 100 crystals, our DFT code's and VASP's mean charges of an element differed by 0.01 e in the median, and by about 0.3 e at most, in perchlorates, where our DFT code's match a calculation with all the electrons."}, "notes": ["A Bader charge is not an oxidation state: in a salt it's usually smaller, and in an alloy it also counts how the atoms share the space.", "Our own script averages the atoms' charges, and gives any maximum of the density on a bond between two like atoms of a non-metal or metalloid to those atoms.", "Electrons between the atoms, as in an electride, count as an atom's unless the density has a maximum there.", "The values leave out spin–orbit coupling."], "structure": {"cell": {"a": 4.03, "c": 4.93}, "sites": [["Au", "1a", 0, 0, 0], ["Te", "1b", "1/3", "2/3", 0.3056], ["Se", "1c", "2/3", "1/3", 0.7201]], "relaxed_in": "r²SCAN+rVV10", "starting_structure": "a calculated one from the Alexandria database"}, "values": {"mean_charges_e": {"Au": -0.11, "Te": 0.36, "Se": -0.26}, "mean_basin_volumes_Å3": {"Au": 21.1, "Te": 25.6, "Se": 22.7}}, "ground_state": {"method": "r²SCAN+rVV10", "program": "our DFT code", "energy_above_hull_meV_per_atom": 72, "magnetic_order": "none"}, "run_times": {"this_property": ["Our DFT code, r²SCAN+rVV10 single point with Bader charges (3 atoms, 3,888 k-points): 54 s on 4 vCPUs (Intel Xeon)."]}}